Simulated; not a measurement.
{"formula": "Mg7Si8O22(O2)", "space_group": "C2/m", "property": "electronic permittivity and Born charges", "method": {"name": "HSE06 perturbation theory, with the ions held, on the structure from r²SCAN", "program": "dft", "known_error": "In our tests of HSE06 on 19 crystals without moments, the electronic permittivity was typically 2% from the measured one, and at worst 35% too low."}, "notes": ["The indices and the reflectance, at normal incidence, hold well below the gap and above the vibrations, and the polarisability is by Clausius and Mossotti's relation. A single permittivity is a mean over directions, and the single index and the reflectance follow from the mean electronic permittivity. The principal indices are listed lowest first, and the birefringence is their spread.", "Tensors have x along a and y in the plane of a and b, and a Born tensor is that of the atom at its site's listed position, with a row for each direction of the field. An element's sites are numbered in the structure's order.", "The structure's stability wasn't tested in HSE06.", "The remaining notes are on the crystal's structure and ground state.", "The gap in r²SCAN is typically 20 to 30% too narrow, by our tests."], "values": {"electronic_permittivity": 2.48, "refractive_index": 1.58, "principal_refractive_indices": [1.564, 1.576, 1.586], "birefringence": 0.021, "reflectance_below_the_gap": 0.05, "electronic_polarisability_Å3_per_formula_unit": 35.6, "electronic_permittivity_tensor": [[2.45, 0, 0], [0, 2.49, 0], [0, 0, 2.51]], "born_charges_e": [{"site": "Mg1", "mean": 2.08, "tensor": [[1.64, 0, 0.31], [0, 2.22, 0], [-0.02, 0, 2.38]]}, {"site": "Mg2", "mean": 2.09, "tensor": [[2.08, 0, 0.04], [0, 2.09, 0], [0, 0, 2.09]]}, {"site": "Mg3", "mean": 1.92, "tensor": [[1.82, 0, -0.24], [0, 2.07, 0], [-0.25, 0, 1.86]]}, {"site": "Mg4", "mean": 2.1, "tensor": [[2.35, 0, -0.11], [0, 2.05, 0], [-0.05, 0, 1.91]]}, {"site": "Si1", "mean": 3.12, "tensor": [[3.05, 0.44, -0.16], [0.07, 2.84, -0.08], [-0.09, -0.12, 3.46]]}, {"site": "Si2", "mean": 3.27, "tensor": [[2.87, 0.19, -0.05], [0.09, 3.65, -0.12], [-0.1, 0.11, 3.28]]}, {"site": "O1", "mean": -0.99, "tensor": [[-0.75, 0, 0.14], [0, -1.19, 0], [0.16, 0, -1.04]]}, {"site": "O2", "mean": -1.73, "tensor": [[-1.13, 0, -0.05], [0, -3.03, 0], [-0.05, 0, -1.02]]}, {"site": "O3", "mean": -1.69, "tensor": [[-1.93, 0, -0.08], [0, -1.61, 0], [-0.01, -0.01, -1.53]]}, {"site": "O4", "mean": -1.69, "tensor": [[-1.68, -0.51, 0], [-0.44, -1.86, -0.11], [0.01, -0.18, -1.53]]}, {"site": "O5", "mean": -1.73, "tensor": [[-2.18, -0.04, -0.09], [0.08, -1.44, 0.04], [-0.1, 0.02, -1.57]]}, {"site": "O6", "mean": -1.78, "tensor": [[-1.42, -0.2, 0.12], [-0.09, -1.62, -0.72], [0.14, -0.79, -2.28]]}, {"site": "O7", "mean": -1.71, "tensor": [[-1.29, -0.28, 0.29], [-0.2, -1.52, 0.74], [0.25, 0.76, -2.32]]}]}, "structure": {"cell": {"a": 9.611, "b": 18.12, "c": 5.268, "beta": 100.28}, "sites": [["Mg", "2a", 0, 0, 0], ["Mg", "4g", 0, 0.1799, 0], ["Mg", "4h", 0, 0.0999, 0.5], ["Mg", "4h", 0, 0.2638, 0.5], ["Si", "8j", 0.2062, 0.3288, 0.2451], ["Si", "8j", 0.2179, 0.4155, 0.7543], ["O", "4i", 0.0673, 0, 0.6089], ["O", "4i", 0.3351, 0, 0.2918], ["O", "8j", 0.1119, 0.0896, 0.1893], ["O", "8j", 0.1178, 0.254, 0.2207], ["O", "8j", 0.1221, 0.1786, 0.7038], ["O", "8j", 0.1526, 0.3654, 0.5018], ["O", "8j", 0.157, 0.3822, -0.0025]], "relaxed_in": "r²SCAN", "starting_structure": "a calculated one from the Alexandria database"}, "ground_state": {"method": "r²SCAN", "program": "dft", "energy_above_hull_meV_per_atom": 50, "magnetic_order": "none"}, "run_times": {"this_property": ["HSE06 single point (39 atoms, 6 k-points): 19 s on 16 vCPUs (AMD EPYC).", "HSE06 DFPT permittivity and Born charges with their ground state (39 atoms, 6 k-points, further k-points of its own for the field's response): 1.8 min on 16 vCPUs (AMD EPYC).", "Together these used 34 vCPU-minutes."]}}